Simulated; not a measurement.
{"formula": "ErCu4Ag", "space_group": "F-43m", "property": "Raman spectrum", "method": {"name": "harmonic modes at Γ, from force constants by perturbation theory in r²SCAN", "program": "Our DFT code, with our own scripts for the modes and their symmetries", "known_error": "In our tests on 8 metals, half of 23 measured Raman lines were met within 2.1%, but three were 13 to 15% off."}, "notes": ["The lines' areas aren't calculated.", "The k-points can move a metal's low modes far: in our tests a denser mesh raised one by half in one metal, and made a large imaginary one real in another.", "Our tests of these vibrations against measurement had no crystal with a partly filled 4f shell in the core.", "The remaining notes are on the crystal's structure and ground state.", "Er is calculated as trivalent, with its 4f electrons held in the core, so their moment and levels are left out. Its PAW file is pslibrary's, regenerated with an added f projector that was set by agreement with VASP."], "caution": "Some of these results are doubtful; see the notes after them.", "structure": {"cell": {"a": 7.041}, "sites": [["Er", "4a", 0, 0, 0], ["Cu", "16e", 0.6241, 0.6241, 0.6241], ["Ag", "4c", 0.25, 0.25, 0.25]], "relaxed_in": "r²SCAN", "starting_structure": "a calculated one from the Materials Project"}, "values": {"lines_allowed_by_symmetry": 5, "strongest_line_cm-1": null, "strongest_line_percent_of_area": null, "strongest_line_efficiency_1e-9_per_cm_per_sr": null, "total_efficiency_1e-9_per_cm_per_sr": null, "lines": [{"frequency_cm-1": 111, "symmetry": "T2", "kinetic_energy_and_motion": "Ag 60%, Cu 39%"}, {"frequency_cm-1": 123, "symmetry": "T2", "kinetic_energy_and_motion": "Er 63%, Ag 19%, Cu 18%"}, {"frequency_cm-1": 168, "symmetry": "E", "kinetic_energy_and_motion": "Cu 100%"}, {"frequency_cm-1": 210, "symmetry": "T2", "kinetic_energy_and_motion": "Cu 95%"}, {"frequency_cm-1": 288, "symmetry": "A1", "kinetic_energy_and_motion": "Cu 100%"}], "optical_modes_by_where_symmetry_allows_them": {"Raman": "A1 + E", "Raman and infrared": "3T2", "neither Raman nor infrared": "T1"}}, "ground_state": {"method": "r²SCAN", "program": "our DFT code", "energy_above_hull_meV_per_atom": 0, "magnetic_order_without_4f_moments": "none"}, "notes_on_the_results": {"notes": ["In r²SCAN the crystal has no gap, so any laser would be in resonance.", "A separate calculation of its harmonic spectrum, by frozen waves, found no imaginary mode at its own wavevectors."]}, "run_times": {"this_property": ["Our DFT code, r²SCAN DFPT Γ-point phonons with their ground state (6 atoms, 1,024 k-points): 2.7 min on 16 vCPUs (AMD EPYC)."]}}